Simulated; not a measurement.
{"formula": "Ag2Mo2O7", "space_group": "P2_1/c", "property": "band gap", "method": {"name": "HSE06, without phonons or spin–orbit coupling, but for the values that name the coupling", "program": "dft", "known_error": "In our tests on 25 oxides of early transition metals to which it gave 2 to 4 eV, HSE06 missed the measured gap, mostly an edge of absorption, by 0.4 eV on average, and was usually too wide."}, "notes": ["HSE06's band edges were sought on its k-mesh, at points where the ground state's bands lie at or near their edges, and where its own levels pointed to a narrower gap. So a place that symmetry doesn't fix is usually taken from those bands, and is only rough.", "Coordinates of k are in the reciprocal axes of the conventional cell."], "structure": {"cell": {"a": 6.1, "b": 13.152, "c": 7.904, "beta": 110.77}, "sites": [["Ag", "4e", 0.0374, 0.0931, 0.4046], ["Ag", "4e", 0.4245, 0.7284, 0.9721], ["Mo", "4e", 0.021, 0.1234, 0.8993], ["Mo", "4e", 0.4728, 0.0058, 0.1996], ["O", "4e", 0.0643, 0.6237, 0.8369], ["O", "4e", 0.1513, 0.0432, 0.1544], ["O", "4e", 0.1699, 0.2373, 0.9694], ["O", "4e", 0.2545, 0.6386, 0.5684], ["O", "4e", 0.3217, 0.0448, 0.9158], ["O", "4e", 0.3908, 0.6224, 0.2265], ["O", "4e", 0.439, 0.0705, 0.6089]], "relaxed_in": "r²SCAN", "starting_structure": "a calculated one from the Materials Project"}, "values": {"band_gap_eV": 3.18, "gap_type": "indirect", "valence_top_at": "near k = (0.53, 0.12, −0.29)", "conduction_bottom_at": "near k = (0.2, 0, 0.06)", "least_direct_gap_eV": 3.23, "least_direct_gap_at": "near k = (0.54, 0.29, −0.35)", "band_gap_with_spin_orbit_eV": 3.12}, "measured": ["Measured on Ag2Mo2O7 (P-1): band gap 2.63 eV (diffuse reflectance).", "Measured on Ag2Mo2O7 (P-1): smallest direct gap 2.71 eV (diffuse reflectance)."], "ground_state": {"method": "r²SCAN", "program": "dft", "energy_above_hull_meV_per_atom": 0, "band_gap_eV": 2.14, "magnetic_order": "none"}, "notes_on_the_results": {"notes": ["The gap with spin–orbit coupling is HSE06's, less the 0.06 eV that the coupling takes from the gap in r²SCAN on this structure."]}, "run_times": {"this_property": ["HSE06 single point with band energies (44 atoms, 18 k-points, bands at 9 k-points): 81 s on 32 vCPUs (AMD EPYC).", "r²SCAN+SOC single point with band energies (44 atoms, 20 k-points, with a search for the band edges over many further k-points): 51 s on 16 vCPUs (AMD EPYC).", "Together these used 57 vCPU-minutes.", "Of these, the runs added for a study of the band edges with spin–orbit coupling (methods run: r²SCAN+SOC) used 14 vCPU-minutes.", "A calculation may also rest on runs that weren't added for it."]}}